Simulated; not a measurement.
{"formula": "PdAg2Au3", "space_group": "Fddd", "property": "Mössbauer parameters", "of": {"nucleus": "197Au"}, "method": {"name": "r²SCAN", "program": "dft", "known_error": "Those of linear gold(I) were 11 to 38% too small, and those of square-planar gold(III) up to 1.9 mm/s off, most of all where the measured one is near zero."}, "notes": ["Spin–orbit coupling is left out, which can move the gradients at and beside Au. In our tests it moved some heavy elements' by next to nothing, and Bi's in Bi₂Se₃ by over half.", "Where the asymmetry is near 1, the signs and Vzz's axis say little.", "The remaining notes are on the crystal's structure and ground state.", "The crystal's relaxation began in space group C2/c with 12 atoms in the primitive cell, and ended within 0.03 Å of the higher symmetry of space group Fddd."], "caution": "Some of these results are doubtful; see the notes after them.", "structure": {"origin_choice": 2, "cell": {"a": 5.764, "b": 8.17, "c": 17.276}, "sites": [["Pd", "8a", 0.125, 0.125, 0.125], ["Ag", "16g", 0.125, 0.125, 0.2919], ["Au", "8b", 0.125, 0.125, 0.625], ["Au", "16g", 0.125, 0.125, 0.4577]], "relaxed_in": "r²SCAN", "starting_structure": "a calculated one from the Alexandria database"}, "values": {"sites": {"Au1": {"isomer_shift_mm_per_s": null, "quadrupole_splitting_mm_per_s": -0.39, "Vzz_1e21_V_per_m2": -3.56, "asymmetry": 0.51, "Vzz_axis": "along a (towards a neighbouring Pd)"}, "Au2": {"isomer_shift_mm_per_s": null, "quadrupole_splitting_mm_per_s": 0.35, "Vzz_1e21_V_per_m2": 2.96, "asymmetry": 0.83, "Vzz_axis": "towards a neighbouring Ag"}}}, "ground_state": {"method": "r²SCAN", "program": "dft", "energy_above_hull_meV_per_atom": 15, "magnetic_order": "none"}, "notes_on_the_results": {"notes": ["The parameters are for atoms at rest. Velocities are for the γ ray of 77.3 keV. The splitting has the sign of eQVzz, for the ground level's tabulated quadrupole moment Q of +547 mb (Stone, IAEA, INDC(NDS)-0833, 2021). A site's number counts its element's sites in the structure's order.", "At Au1 the isomer shift comes out as +0.05 mm/s.", "At Au2 the isomer shift comes out as +0.29 mm/s.", "At Au2, a coarser mesh of k-points changes the quadrupole splitting by 0.03 mm/s.", "By Löwdin's projections in the DFT code, Au1's d orbitals hold 9.77 electrons, and dxy + dx²−y² − (dxz + dyz)/2 − dz² is 0.00, with z along the axis of Vzz; Au2's d orbitals hold 9.78 electrons, and dxy + dx²−y² − (dxz + dyz)/2 − dz² is −0.01, with z along the axis of Vzz. These counts move charge from anions to cations, so they compare only between sites with like neighbours, and to about 0.03 electron. A positive imbalance makes Vzz more positive, but uneven p orbitals, which aren't counted, often outweigh it.", "The isomer shift is against a source in Pt, from the density at the nucleus by a straight line that is fitted to the measured shifts of 12 sites. It misses those by nearly a fifth of their range, so the shift isn't given as a value.", "The remaining notes are on the crystal's structure and ground state.", "Another structure of this formula, one from Alexandria in space group P2_1/m, lies 12 meV per atom below the crystal."]}, "run_times": {"this_property": ["r²SCAN single point with electric field gradients (12 atoms, 1,183 k-points): 58 s on 16 vCPUs (Intel Xeon).", "r²SCAN single point with electric field gradients on a coarser k-mesh as a check (12 atoms, 432 k-points): 54 s on 4 vCPUs (Intel Xeon).", "r²SCAN single point (12 atoms, 432 k-points): 39 s on 16 vCPUs (Intel Xeon).", "Together these used 29 vCPU-minutes."]}}